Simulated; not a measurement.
{"conductor": "NiAl (CsCl type)", "boundary": "Σ5 (210)[001] symmetric tilt boundary", "disorientation_deg": 36.9, "guest": "B as an interstitial", "series": ["The resistance that guests add to the Σ5 (210)[001] symmetric tilt boundary of NiAl (CsCl type)", "The resistance that B adds to conductors' grain boundaries"], "method": "Landauer transmission at zero bias between two semi-infinite perfect crystals, from plane-wave PAW DFT in our DFT code, in r²SCAN, PBEsol and LAK (the meta-GGA of Lebeda, Aschebrock and Kümmel), all on one structure. The junction's potential comes from a slab of 79 atoms, with about 15 Å or more of each crystal, k-points that span 38 Å or more, a Gaussian smearing of 0.1 eV and no search for lower electronic states. Each crystal's potential comes from a bulk run of its own. The plane waves fade out smoothly around 480 eV in r²SCAN, 360 eV in PBEsol and 570 eV in LAK. The conductance per area, G, is averaged over the electrons' energies at 300 K, with the atoms at rest, and is summed over 1,033 inequivalent k-points in r²SCAN, which the program refined. With G₁ and G₂ the perfect crystals' ballistic conductances, the specific resistance is 1/G − (1/G₁ + 1/G₂)/2, a formula that takes the arriving electrons' directions to be randomised. 1 fΩ m² is 10⁻¹⁵ Ω m². Those sizes and methods are of the cell with 5.45 guests per nm². The clean boundary has the same cutoffs, in its own repeat.", "structure_found_by": "The clean boundary is flat, ordered and at 0 K. 932 trials on interatomic potentials, ranked by the learned potential PET-MAD, proposed its forms, at the crystal's own composition. r²SCAN relaxed the best in a periodic bicrystal, whose boundaries are about 14 Å apart, and this is the lowest that ended soundly, or the simplest that ties with it. It was then set between two perfect crystals at r²SCAN's lattice, which were held at the offset of that bicrystal's grains, and r²SCAN relaxed the 21 Å between them again, in a slab with about 7 Å or more of each. At 1.36 guests per nm², a learned potential proposed the guest's sites, r²SCAN relaxed 5 of them, and the lowest sound one was taken. Each denser cell starts from that site in a smaller repeat, with no new search, so it needn't be the lowest form at its coverage, and whether it would form wasn't calculated. Every cell was relaxed as a bicrystal with guests at one of its two boundaries, whose grains could part and slide, and then between perfect crystals as the clean one was. The guests are an ordered array, and not a random one. The dilute guest had no moment over 0.1 μB, so no cell has spin.", "tests": "On 15 ordered grain boundaries in 11 conductors, 25 Å of each crystal in the slab changed the resistance by at most 0.5%. Relaxing a region about 10 Å thicker around each of those boundaries changed its resistance by at most 2%. As a second code, SIESTA with TBtrans repeated 200 of our smaller ordered boundaries in PBEsol, on the same structures and by the same formula. Of those, 95 had a guest, and 183 were drawn at random. It gave no result on 2 more. Our DFT code's whole resistance differed from SIESTA's by a median 1.3%, and by at most 20%. In seven null tests, in which the guest was the host's own atom in a shaken supercell, the resistance came within 1.5% of the clean boundary's, and our margin for a real change is twice that. Without the refined run, what the guests add in the main method moved by a median 0.2% of the clean boundary's resistance, and by at most 3%, in 51 cells of 19 cases. A null test at copper's coherent twin was then 3.6% off, so without that run the margin is 7% at a boundary that reflects under a tenth.", "lab_check": "We found no usable measurement of what a known amount of an impurity adds to a boundary's resistance. On elemental metals' clean boundaries this method missed its lab check, as in earlier studies, since real polycrystals resisted up to several times as much.", "the_dilute_site": {"about": "In r²SCAN, PBEsol and RPBE, on r²SCAN's structures, scaled to each method's lattice, at a fixed length and at 0 K. A negative energy favours the boundary over the guest's lowest such site in the bulk. In 20 tests, twice the area moved such an energy by about 0.04 eV on average (3 to 6% of the mean size), and by 0.2 eV at most. The lab check above isn't of these energies.", "sort": "an added atom", "distance_from_the_boundary's_plane_A": 0.35, "segregation_energy_eV": {"r²SCAN": -3.28, "PBEsol": -3.13, "RPBE": -2.82}}, "by_coverage": [{"guests_per_nm2": 1.36, "guests'_spacing_along_their_rows_and_between_those_A": [8.6, 8.6], "doubts": ["Some of these results are doubtful; see the notes after them."], "results": {"r²SCAN": {"specific_resistance_fOhm_m2": 0.818, "conductance_per_fOhm_m2": 0.5551, "perfect_crystal's_ballistic_conductance_per_fOhm_m2": 1.02, "percent_of_channels_reflected": 45.4, "program's_estimate_of_the_k_sum's_error_in_the_conductance_percent": 0.7}, "PBEsol": {"specific_resistance_fOhm_m2": 0.783, "conductance_per_fOhm_m2": 0.5678, "perfect_crystal's_ballistic_conductance_per_fOhm_m2": 1.02, "percent_of_channels_reflected": 44.5, "program's_estimate_of_the_k_sum's_error_in_the_conductance_percent": 0.7}, "LAK": {"specific_resistance_fOhm_m2": 0.855, "conductance_per_fOhm_m2": 0.5431, "perfect_crystal's_ballistic_conductance_per_fOhm_m2": 1.01, "percent_of_channels_reflected": 46.4, "program's_estimate_of_the_k_sum's_error_in_the_conductance_percent": 0.7}}, "clean_boundary's_specific_resistance_fOhm_m2": {"r²SCAN": 0.817, "PBEsol": 0.783, "LAK": 0.851}, "added_resistance_fOhm_m2": {"r²SCAN": 0.001, "PBEsol": 0.0, "LAK": 0.004}, "added_as_percent_of_the_clean": {"r²SCAN": 0, "PBEsol": 0, "LAK": 0}, "agreement": "The change is within our margin of 3% in every method.", "in_r²SCAN": {"guest's_neighbours_within_1.25_times_its_shortest_bonds_A": {"Ni": [2.06, 2.06, 2.07, 2.08, 2.08], "Al": [2.17, 2.2, 2.2]}, "widening_over_the_clean_boundary_A": 0.06, "grains'_slide_from_the_start_A": 0.1, "largest_change_in_a_distance_under_3.5_A_from_the_start_A": 0.03, "guest's_Bader_charge_e": -1.31}, "notes_on_the_results": {"doubts": ["In r²SCAN and PBEsol and LAK this cell or the clean one lacks the second, refined self-consistent run, so their difference is less sure."]}}, {"guests_per_nm2": 2.73, "guests'_spacing_along_their_rows_and_between_those_A": [5.7, 6.4], "doubts": ["Some of these results are doubtful; see the notes after them."], "results": {"r²SCAN": {"specific_resistance_fOhm_m2": 0.895, "conductance_per_fOhm_m2": 0.5327, "perfect_crystal's_ballistic_conductance_per_fOhm_m2": 1.02, "percent_of_channels_reflected": 47.7, "program's_estimate_of_the_k_sum's_error_in_the_conductance_percent": 0.8}, "PBEsol": {"specific_resistance_fOhm_m2": 0.86, "conductance_per_fOhm_m2": 0.5446, "perfect_crystal's_ballistic_conductance_per_fOhm_m2": 1.02, "percent_of_channels_reflected": 46.8, "program's_estimate_of_the_k_sum's_error_in_the_conductance_percent": 0.8}, "LAK": {"specific_resistance_fOhm_m2": 0.933, "conductance_per_fOhm_m2": 0.5212, "perfect_crystal's_ballistic_conductance_per_fOhm_m2": 1.01, "percent_of_channels_reflected": 48.6, "program's_estimate_of_the_k_sum's_error_in_the_conductance_percent": 0.7}}, "clean_boundary's_specific_resistance_fOhm_m2": {"r²SCAN": 0.817, "PBEsol": 0.783, "LAK": 0.851}, "added_resistance_fOhm_m2": {"r²SCAN": 0.078, "PBEsol": 0.077, "LAK": 0.082}, "added_as_percent_of_the_clean": {"r²SCAN": 10, "PBEsol": 10, "LAK": 10}, "agreement": "All 3 methods with a value have it raise the resistance, by 10%.", "in_r²SCAN": {"guest's_neighbours_within_1.25_times_its_shortest_bonds_A": {"Ni": [2.04, 2.04, 2.07, 2.08, 2.08], "Al": [2.18, 2.21, 2.21]}, "widening_over_the_clean_boundary_A": 0.11, "grains'_slide_from_the_start_A": 0.34, "largest_change_in_a_distance_under_3.5_A_from_the_start_A": 0.26, "guest's_Bader_charge_e": -1.28}, "notes_on_the_results": {"doubts": ["In r²SCAN and PBEsol and LAK this cell or the clean one lacks the second, refined self-consistent run, so their difference is less sure."]}}, {"guests_per_nm2": 5.45, "guests'_spacing_along_their_rows_and_between_those_A": [2.9, 6.4], "doubts": ["Some of these results are doubtful; see the notes after them."], "results": {"r²SCAN": {"specific_resistance_fOhm_m2": 1.01, "conductance_per_fOhm_m2": 0.501, "perfect_crystal's_ballistic_conductance_per_fOhm_m2": 1.02, "percent_of_channels_reflected": 50.7, "program's_estimate_of_the_k_sum's_error_in_the_conductance_percent": 0.7}, "PBEsol": {"specific_resistance_fOhm_m2": 0.977, "conductance_per_fOhm_m2": 0.5114, "perfect_crystal's_ballistic_conductance_per_fOhm_m2": 1.02, "percent_of_channels_reflected": 50.0, "program's_estimate_of_the_k_sum's_error_in_the_conductance_percent": 0.7}, "LAK": {"specific_resistance_fOhm_m2": 1.06, "conductance_per_fOhm_m2": 0.4898, "perfect_crystal's_ballistic_conductance_per_fOhm_m2": 1.01, "percent_of_channels_reflected": 51.7, "program's_estimate_of_the_k_sum's_error_in_the_conductance_percent": 0.7}}, "clean_boundary's_specific_resistance_fOhm_m2": {"r²SCAN": 0.817, "PBEsol": 0.783, "LAK": 0.851}, "added_resistance_fOhm_m2": {"r²SCAN": 0.196, "PBEsol": 0.194, "LAK": 0.205}, "added_as_percent_of_the_clean": {"r²SCAN": 24, "PBEsol": 25, "LAK": 24}, "agreement": "All 3 methods with a value have it raise the resistance, by 24% to 25%.", "in_r²SCAN": {"guest's_neighbours_within_1.25_times_its_shortest_bonds_A": {"Ni": [2.04, 2.05, 2.05, 2.05, 2.05], "Al": [2.27, 2.28, 2.28]}, "widening_over_the_clean_boundary_A": 0.2, "grains'_slide_from_the_start_A": 0.56, "largest_change_in_a_distance_under_3.5_A_from_the_start_A": 0.31, "guest's_Bader_charge_e": -1.0}, "notes_on_the_results": {"doubts": ["From its start at the searched site the grains slid by 0.6 Å, and neighbours' distances changed by up to 0.3 Å. So the boundary has changed its form, and the added resistance includes that.", "In r²SCAN and PBEsol and LAK this cell or the clean one lacks the second, refined self-consistent run, so their difference is less sure."]}}], "the_boundary": {"about": "In r²SCAN, for the clean boundary in the periodic bicrystal. A bond joins unlike atoms within 3.1 Å. An atom is disturbed if its neighbours lie, as a root mean square, over a tenth of the shortest bond from their places in either grain.", "lattice_constants_A": [2.864, 2.864, 2.864], "energy_J_m2": 1.189, "excess_volume_A3_per_A2": 0.34, "repeat's_area_A2": 18.3, "the_boundary's_plane_is": "no mirror or glide plane", "disturbed_atoms_per_nm2": 43.6, "net_bonds_missing_per_nm2": 27.3, "shortest_distances_A": {"bicrystal": {"Al–Al": 2.8, "Al–Ni": 2.37, "Ni–Ni": 2.48}, "bulk": {"Al–Al": 2.86, "Al–Ni": 2.48, "Ni–Ni": 2.86}}}, "structure_at_5.45_guests_per_nm2": {"guest's_place_among_the_atoms_between_counted_from_0": 16, "repeat_in_the_plane_A": [[2.8638, 0.0, 0.0], [0.0, 6.4036, 0.0]], "lower_crystal": {"fills_the_heights_below_A": 4.26, "vectors_A": [[2.8638, 0.0, 0.0], [0.0, 6.4036, 0.0], [0.0, -2.5614, 1.2807]], "atoms_A": [["Ni", -0.717, 4.884, 5.221], ["Al", 0.714, 4.244, 7.142]]}, "atoms_between_A": [["Al", 0.714, 2.964, 4.581], ["Ni", 2.146, 4.888, 5.227], ["Al", 0.714, 0.4, 5.862], ["Ni", 2.146, 2.322, 6.498], ["Al", 0.714, 4.236, 7.144], ["Ni", 2.146, 6.149, 7.787], ["Al", 0.714, 1.678, 8.407], ["Ni", 2.146, 3.589, 9.071], ["Al", 0.714, 5.507, 9.712], ["Ni", 2.146, 1.052, 10.304], ["Al", 0.715, 2.964, 11.011], ["Ni", 2.146, 4.872, 11.667], ["Al", 0.715, 0.4, 12.186], ["Ni", 2.146, 2.333, 13.067], ["Al", 0.715, 4.344, 13.634], ["Ni", 2.146, 6.349, 14.186], ["B", 0.714, 1.419, 14.211], ["Al", 2.146, 2.626, 15.504], ["Ni", 0.715, 0.762, 16.142], ["Al", 2.146, 5.197, 16.515], ["Ni", 0.715, 3.305, 17.342], ["Al", 2.146, 1.374, 18.01], ["Ni", 0.714, 5.833, 18.501], ["Al", 2.146, 3.963, 19.232], ["Ni", 0.714, 2.058, 19.885], ["Al", 2.146, 0.108, 20.478], ["Ni", 0.714, 4.614, 21.131], ["Al", 2.146, 2.682, 21.799], ["Ni", 0.714, 0.744, 22.407], ["Al", 2.146, 5.229, 23.064], ["Ni", 0.714, 3.301, 23.723], ["Al", 2.146, 1.379, 24.339], ["Ni", 0.714, 5.866, 24.993]], "upper_crystal": {"fills_the_heights_above_A": 25.306, "vectors_A": [[-2.8638, 0.0, 0.0], [0.0, -6.4036, 0.0], [0.0, 2.5614, 1.2807]], "atoms_A": [["Ni", 3.578, 2.024, 19.863], ["Al", 2.146, 2.665, 21.784]]}}, "run_times": ["r²SCAN relaxation between two leads, in our DFT code (54 atoms): 8 s on one H200.", "r²SCAN relaxation of a bicrystal and its third vector, in our DFT code, 4 runs (88 to 177 atoms): 36 to 183 s each on 32 vCPUs (AMD EPYC, AMD EPYC 9755, Intel Xeon).", "r²SCAN relaxation between two leads, in our DFT code, 3 runs (55 to 217 atoms): 53 to 746 s each on 32 vCPUs (AMD EPYC, AMD EPYC 9755, Intel Xeon).", "r²SCAN transmission in our DFT code (313 atoms): 318 s on one H100.", "PBEsol transmission in our DFT code (313 atoms): 237 s on one H100.", "LAK transmission in our DFT code, 2 runs (78 to 313 atoms): 55 to 713 s each on one H100.", "r²SCAN transmission in our DFT code, 3 runs (78 to 157 atoms): 603 to 4,200 s each on 32 vCPUs (AMD EPYC 9755, Intel Xeon).", "PBEsol transmission in our DFT code, 3 runs (78 to 157 atoms): 381 to 2,430 s each on 32 vCPUs (Intel Xeon).", "LAK transmission in our DFT code, 2 runs (79 to 157 atoms): 2,455 to 4,604 s each on 32 vCPUs (Intel Xeon).", "r²SCAN relaxation of a bicrystal and its third vector, in our DFT code, 2 runs (44 to 45 atoms): 28 to 121 s each on 16 vCPUs (Intel Xeon, Intel Xeon 6975P-C)."]}